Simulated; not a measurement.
{"formula": "UMn2Ge2", "space_group": "I4/mmm", "property": "relaxed structure and formation energy", "method": {"name": "r²SCAN", "program": "dft", "known_error": "On compounds of Pa to Cm in our tests, with or without rVV10, it missed over 50 measured formation enthalpies by 0.07 to 0.08 eV per atom and 147 volumes by 2.2% on average."}, "notes": ["A learned potential took the relaxation's first steps, and DFT finished it. No distortion of lower symmetry was looked for, except any that an order of spins or orbitals brings, so the crystal may be unstable against one.", "The values with spin–orbit coupling rest on a further run, with no atom moved and the spins started along c. All the others leave it out. With Pa to Cm we haven't tested the coupling's effect on the formation energy, which can differ much between functionals.", "The hull is built from a list of measured and predicted phases of these elements, in the same method. Most of those were relaxed by a learned potential and then loosely by DFT, which in a few left the potential's cell as it was.", "In our tests the cohesive energies of 22 transition metals missed by 0.4 eV per atom on average, and a compound carries its elements' errors in proportion.", "In our tests the cohesive energies of Th to Cm missed by up to 1 eV per atom.", "The states at the Fermi level are averaged over about 0.1 eV.", "A partly filled 5f shell has several states in r²SCAN, and a calculation can end in one that is up to 0.1 eV per atom above the lowest, with another gap and another ranking of the magnetic orders. In our tests, r²SCAN's volumes for metals with moments on uranium ran from 4% too small to 7% too large.", "The moments on uranium are the spins alone, without the orbital moment, which opposes the spin and is usually as large or larger. The real moments on uranium, and their order, may be quite different, and in many such metals they vanish.", "Uranium has no stable isotope, so this crystal is radioactive.", "DFT can miss strong correlation in the 5f bands of uranium, so the real states at the Fermi level may be quite different.", "r²SCAN can give a metal moments that are too large, or that the real one lacks, and can choose the wrong order.", "r²SCAN's large moments on Mn made several metals' volumes over 5% too large in our tests."], "caution": "Some of these results are doubtful; see the notes after them.", "values": {"formation_energy_eV_per_atom": -0.406, "energy_above_hull_meV_per_atom": 0, "cohesive_energy_eV_per_atom": 4.34, "band_gap_eV": 0.0, "states_at_fermi_level_per_eV_per_atom": 0.67, "unenhanced_sommerfeld_coefficient_mJ_per_K2_per_mol_of_atoms": 1.58, "density_g_per_cm3": 8.97, "volume_Å3_per_atom": 18.25, "magnetic_order": "antiferromagnetic", "kind_of_order_is_decided_in_this_method": true, "net_moment_μB_per_formula_unit": 0.0, "formation_energy_with_spin_orbit_eV_per_atom": -0.402, "band_gap_with_spin_orbit_eV": 0.0, "states_at_fermi_level_with_spin_orbit_per_eV_per_atom": 0.64, "dimensions_of_bonding": 3, "is_polar": false, "nearest_neighbours_Å": {"Mn–Ge": 2.51, "U–Ge": 3.15}, "neighbours": {"U": "8 Ge at 3.15 Å and 8 Mn at 3.42 Å", "Mn": "4 Ge at 2.51 Å, 4 Mn at 2.88 Å and 4 U at 3.42 Å", "Ge": "4 Mn at 2.51 Å, 1 Ge at 2.55 Å and 4 U at 3.15 Å"}, "lowest_mixture_of_other_formulas": [{"formula": "U4Mn7Ge6", "space_group": "Im-3m", "share_of_atoms": 0.658, "formation_energy_eV_per_atom": -0.347, "structure_is_by_analogy": true}, {"formula": "Mn5Ge3", "space_group": "P6_3/mcm", "share_of_atoms": 0.206, "formation_energy_eV_per_atom": -0.193, "structure_is_from": "the Materials Project"}, {"formula": "UGe2", "space_group": "Cmmm", "share_of_atoms": 0.136, "formation_energy_eV_per_atom": -0.398, "structure_is_from": "the Materials Project"}], "energy_above_that_mixture_meV_per_atom": -84}, "measured": ["Measured at an unlisted temperature: a = 3.989 Å and c = 10.760 Å (Chaughule et al., Journal of Alloys and Compounds 178, 385, 1992; COD 1539739). The relaxed volume is 6.6% larger. In the measured cell, the relaxed fractional coordinates put every atom within 0.01 Å of its measured place.", "The measured net moment is about 6 μB per formula unit, at a low temperature, by pulsed-field magnetisation, on a single crystal (Parker et al., Physical Review B, 2015). In U the orbital moment opposes the spin and is often the larger, so the measured moment can't be compared with a calculated spin, and any nearness of the two is chance.", "The measured Curie temperature of its Mn atoms is 380 K (quoted by Siruguri et al., arXiv:cond-mat/0407775, 2004).", "The measured direction of the moments is along c, at a low temperature, by pulsed-field magnetisation, on a single crystal (Parker et al., Physical Review B, 2015).", "The measured Debye temperature is 353 K, from the heat capacity, on a single crystal (Parker et al., Physical Review B, 2015).", "The measured Sommerfeld coefficient is 31 mJ/K² per mole of formula units, from 2 to 20 K, from the heat capacity, on a single crystal (Parker et al., Physical Review B, 2015).", "A measured moment includes the orbital part, which a calculation without spin–orbit coupling leaves out.", "Measured: Sommerfeld coefficient 6.06 mJ/(K²·mol of atoms) (ThCr2Si2 type).", "Measured: Sommerfeld coefficient 6.2 mJ/(K² mol of atoms) (from 2 to 20 K, from the heat capacity, on a single crystal).", "Measured: band gap 0 eV (ThCr2Si2 type, a metal, no gap).", "Measured: net moment 1.2 μB/atom (roughly, at a low temperature, by pulsed-field magnetisation, on a single crystal).", "Measured: saturation moment per atom 1.23 μB (single crystal, pulsed-field magnetisation along the easy c axis).", "Measured: volume 17.12 Å³/atom (diffraction)."], "structure": {"cell": {"a": 4.073, "c": 11.005}, "sites": [["U", "2a", 0, 0, 0], ["Mn", "4d", 0, 0.5, 0.25], ["Ge", "4e", 0, 0, 0.3841]], "relaxed_in": "r²SCAN", "before_relaxation": {"source": "a measured one from the Crystallography Open Database", "space_group": "I4/mmm", "cell": {"a": 3.989, "c": 10.76}, "sites": [["U", "2a", 0, 0, 0], ["Mn", "4d", 0, 0.5, 0.25], ["Ge", "4e", 0, 0, 0.384]]}}, "notes_on_the_results": {"notes": ["Its volume ends 7% larger than in the measured structure from which it began, which is beyond the usual error.", "The formation energy is relative to α-U, antiferromagnetic δ-Mn (lower in r²SCAN than its usual form) and diamond Ge.", "Learned potentials relaxed some other structures of this formula and put them higher, and DFT didn't calculate them. The nearest is in space group P4/nmm, and is estimated to lie about 145 meV per atom higher.", "The relaxed crystal is itself among the listed phases, one from the Materials Project, and the Materials Project or the COD lists a sample in its space group.", "In its magnetic order, a distortion strains the crystal by up to 2.0% and shifts atoms by up to 0.06 Å, which is averaged out in the structure that is given."]}, "run_times": {"relaxation_and_ground_state": ["r²SCAN single point, 13 runs (spin-polarised): from 15 s (5 atoms, 128 k-points) to 4.2 min (10 atoms, 576 k-points) on 4 vCPUs, summing to 18 min.", "r²SCAN single point, 2 runs (10 atoms, spin-polarised, light settings): 16 s (256 k-points) and 19 s (288 k-points) on 16 vCPUs.", "r²SCAN relaxation, 4 runs (spin-polarised): from 49 s (5 atoms, 400 k-points, 3 steps) to 2.7 min (10 atoms, 196 k-points, 5 steps) on 4 vCPUs, summing to 7.7 min.", "r²SCAN relaxation (10 atoms, 225 k-points, spin-polarised, 6 steps): 35 s on one H100 GPU.", "r²SCAN single point with band energies (10 atoms, 576 k-points, bands at 224 k-points, spin-polarised): 12 s on one H100 GPU.", "r²SCAN single point with density of states (10 atoms, 120 k-points, 960-point k-mesh for the density of states, spin-polarised): 31 s on 16 vCPUs (Intel Xeon Platinum 8488C).", "r²SCAN+SOC single point with density of states (10 atoms, 120 k-points, 960-point k-mesh for the density of states): 25 min on 4 vCPUs (Intel Xeon Platinum 8488C).", "Together these used 3.7 vCPU-hours and 47 s of an H100."]}}